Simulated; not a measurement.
{"title": "A matched pair for the selective deposition of HfO₂: Hf(OtBu)₄, with no inhibitor, on TaN(100) and on HfO₂", "precursor": "Hf(OtBu)₄ [tetrakis(tert-butoxo)hafnium]", "series": ["Selective deposition: Hf(OtBu)₄ [tetrakis(tert-butoxo)hafnium], with no inhibitor, on two surfaces. The first is each member in turn, and the second is amorphous HfO₂ with 6.7 OH per nm²"], "method": "Plane-wave PAW DFT, on periodic slabs. Learned potentials quenched any glass and proposed the poses and paths, and r²SCAN+rVV10 refined the lowest, so it gives the structures, bond lengths and charges. The other functionals' energies are single points on those structures, with hybrids only where the slab has a gap. A lower pose or path may exist, and only a few sorts of first reaction were searched.", "known_errors": "Such calculations failed our test of whether they predict a measured selectivity. A kinetic rule, which we fixed beforehand, turned their energies into a call of growth on one surface, on the other, or with no selectivity. It was right for 22 of 50 published cases (44%), where always saying “no selectivity” is right for 25. Of the 25 selective cases it got 6 and had 3 backwards, and it called 9 of the other 25 selective. Where all the functionals agreed it was right for 19 of 38. On 24 further cases it got 11, as does that same guess. This tests the slabs, the energies and that rule together, and says nothing of any one energy's accuracy. The simpler comparisons of rates that are given here weren't tested themselves, and neither they nor the methods' agreement should be read as a forecast of whether or where a film grows. Each surface is one small, ideal patch, which is taken to stay as it is. A rate is that of the most reactive site that was found, however scarce, so a face with few such sites can seem as reactive as one with many. Steps, grain boundaries, dirt, later reactions, the precursor's decomposition in the gas and the growth of nuclei are left out, so a ratio of first steps' rates isn't a film's selectivity. This method's transition states missed our check against measurements: r²SCAN+rVV10 put 18 of 19, mostly of small molecules on silicon and metals, lower against the gas than experiments do, and was off by 0.38 eV on average (76% of their mean size, or 3.7 decades in a rate at 250 °C), and rev-vdW-DF2 by 0.30 eV (59%). A second check judged r²SCAN+rVV10's mean errors by pass marks that we fixed beforehand. Its measurements are mostly of small molecules, and its desorptions mostly of weakly bound ones, near 200 K. The 55 free-energy barriers to desorption from metals were 22% off, mostly too high, which passes, but is no better than guessing one value for all (rev-vdW-DF2 was 30% off, mostly too low, and misses). Without Au and Ag r²SCAN+rVV10's error is 32%, which would miss. The 31 on bare oxides and graphite were 18% off, which passes (rev-vdW-DF2 was 29% off, and misses). The 20 prefactors of desorption were 1.5 decades off, mostly too high, which only just passes, but is no better than guessing one value for all. The 16 free-energy barriers to a first reaction on metals were 26% off, mostly too low, which misses (rev-vdW-DF2 was 26% off, mostly too low, and misses). The 14 free-energy barriers to a layer's decomposition on metals were 51% off, mostly too high, which misses, and is no better than guessing one value for all (rev-vdW-DF2 was 50% off, and misses). The worst was four times too high, in a perfect layer that left its fragments no free site, and 3 more layers gave no value. The 10 chances that a precursor reacts at a collision were 4.2 decades off, too high in 8, which misses, and is no better than guessing one value for all (rev-vdW-DF2 was 4.0 decades off, too high in 8, and misses). About half of those references are our estimates from the dose that saturates a face, whereas the calculation is for its best site. The 12 chances that H₂ or CH₄ reacts at a collision with a metal were 1.6 decades off, too high in 12, which passes (rev-vdW-DF2 was 1.0 decades off, too high in 10, and passes). The 43 full layers' densities were 27% off, which misses. On metals the outcome was right for 42 of 43 molecules that react on heating, and 18 of 27 that leave whole, which misses. Another 5 of its slowest cases hadn't ended. No rate was checked for a precursor of Mo, Ru or Hf, on a native oxide, or for any precursor on a layer. The TaN(100) slab isn't in its lowest form. The values here count from the slab as it was prepared, unless they say otherwise. We didn't test whether a state has taken a lower form. Our TaN(100) has only three planes, which may be too few. ", "definitions": "Energies are electronic ones, in eV, with no zero-point term. A binding energy, a top and a reaction energy count from the surface and the molecule apart, and are negative where they lie lower. A reaction's top is its highest saddle, or what stands in for one, and its products may lie higher still. Its barrier is that top above the whole molecule's bound state, as it's given. No barrier was searched between that state and the gas or a path's start, so the desorption barrier is taken as the binding's size. A reaction's values are those of the site where its path was followed, and its product may lie lower at another. A table of the fastest reaction's rates takes each method's own fastest at each temperature. A star marks what is bound to the surface, and ·H a molecule or ligand that has taken up a hydrogen.", "rates": {"about": "Rates are by transition-state theory, from each named method's energies on r²SCAN+rVV10's structures, with a value for each temperature. The spread is the range of the methods' logarithms. rev-vdW-DF2 and optB88-vdW are close kin, so their agreement shows little. Gases are ideal, with their translation, rigid rotation, symmetry number and spin. Calculated vibrations are r²SCAN+rVV10's harmonic ones, of the whole molecule and of the surface's light atoms that it engages. A small imaginary one counts as real, and any under 50 cm⁻¹ is raised to that. Estimated vibrations come from a rule of ours, which turns a gas's rigid motions into soft vibrations and is fitted to calculated ones, so their prefactors are only typical ones. On 919 calculated states, most of them outside that fit, it misses the free energy's thermal part by 12% on average (about 13-fold in a rate at 280 °C), and by far more with bulky ligands, so it's shifted to match a like calculated state where there is one. Every site is taken to cover 0.2 nm², to match the calculated one, to ignore its neighbours and to trap each molecule that strikes it while it's empty. Desorption follows from that by detailed balance. “At once” marks a constant over kT/h, about 10¹³ s⁻¹, where this theory fails and no spread is given. A reaction's rate is how fast an unreacted site is converted for good, if that were its only reaction. A product can fall back until its by-product leaves, or until a further step uses it up, which is assumed to take a second. Only the time that a site spends unreacted is counted, so a rate can exceed that step's. An H atom that splits off an arriving molecule on a metal is assumed not to return. The rate includes the wait for a molecule, so it can't exceed the collisions, and methods that all reach that limit may still differ on the barrier. Tunnelling, other conformers and a weakly bound molecule's free gliding are left out, so the spread isn't the whole error. These are single steps on an ideal face, and not rates of growth.", "celsius": [150, 250, 350], "pressures_Pa": {"precursor": 10}}, "surfaces": {"TaN(100)": {"is": "bare cubic TaN(100), distorted", "note": "Real cubic TaN has vacancies. This perfect, thin slab distorts, which lifts one top N in four and lowers the energy by about 0.17 eV for each top Ta. That pattern is this cell's, not a measured one, and an adsorbate can change it.", "work_function_eV": {"r²SCAN+rVV10": 3.34}}, "HfO₂": {"is": "amorphous HfO₂ with 6.7 OH per nm²", "note": "This is one patch of 1.2 nm² of one glass, whose sites differ from each other and from other patches'.", "slab's_band_edges_from_the_vacuum_eV": {"r²SCAN+rVV10": {"highest_filled": -5.68, "lowest_empty": -1.39}, "HSE06-D3(BJ)": {"highest_filled": -6.37, "lowest_empty": -1.07}}}}, "precursor_on_the_clean_surfaces": {"TaN(100)": {"cell": "1.54 nm², 96 atoms before the gas, 3×3 k-points and 540 eV", "doubts": ["Some of these results are doubtful; see the notes after them."], "whole_molecule": {"held_by": "1 bond between its Hf and the face's N and 4 bonds between its O and the face's Ta", "shortest_distances_Å": {"its Hf to the face's N": 2.02, "its O to the face's Ta": 2.18}, "its_most_stretched_bond": "Hf–O, by 12%", "bader_charge_of_the_bound_molecule_e": -0.74, "binding_energy_eV": {"r²SCAN+rVV10": -4.13, "rev-vdW-DF2": -3.05, "optB88-vdW": -3.45, "spread": "1.08 eV (26%)"}, "vibrations": "calculated"}, "fastest_reaction_by_r²SCAN+rVV10_at_250_C": {"equation": "Hf(OtBu)₄ → C₁₆H₃₅HfO₄* + H*, by C–H scission, on the face's metal atoms", "doubts": ["Its top is the highest structure on the lowest way through all that DFT's search calculated, and may be no true saddle.", "Some of these results are doubtful; see the notes after them."], "sort": "scission of one of its C–H bonds on the face's metal atoms", "lengths_at_its_top_Å": {"C–H, parting": 1.52}, "bader_charge_of_the_gas's_atoms_at_its_end_e": -1.57, "barrier_eV": {"r²SCAN+rVV10": 1.0, "rev-vdW-DF2": 0.83, "optB88-vdW": 0.87, "spread": "0.17 eV (17%)"}, "top_eV": {"r²SCAN+rVV10": -3.13, "rev-vdW-DF2": -2.22, "optB88-vdW": -2.58, "spread": "0.91 eV (29%)"}, "reaction_energy_eV": {"r²SCAN+rVV10": -5.1, "rev-vdW-DF2": -3.96, "optB88-vdW": -4.44, "spread": "1.14 eV (22%)"}, "vibrations": "calculated and estimated", "log10_prefactor_per_second_at_250_C": 12.6, "notes_on_the_results": {"doubts": ["An approximate top stands in for its transition state, so its rate is rough.", "Its reaction energy is that of a lower form of the product, to which no way was calculated."]}}, "other_reactions": [{"equation": "Hf(OtBu)₄ → C₁₆H₃₅HfO₄* + H*, by C–H scission, with the H going to the face's N", "doubts": ["Its top is the highest structure on the lowest way through all that DFT's search calculated, and may be no true saddle."], "r²SCAN+rVV10": {"top_eV": -3.22, "reaction_energy_eV": -3.51}, "notes_on_the_results": {"doubts": ["At 250 °C its product mostly falls back."]}}, {"equation": "Hf(OtBu)₄ → Hf(OtBu)₃* + OtBu*", "doubts": ["Its top is the highest structure on the lowest way through all that DFT's search calculated, and may be no true saddle.", "Some of these results are doubtful; see the notes after them."], "r²SCAN+rVV10": {"top_eV": -3.49, "reaction_energy_eV": -4.06}, "notes_on_the_results": {"doubts": ["At 250 °C its product mostly falls back.", "Its reaction energy is that of a lower form of the product, to which no way was calculated."]}}], "notes_on_the_results": {"doubts": ["The single point of the bound molecule has a force of 0.09 eV/Å, where the run that made its structure had 0.02. That run had no spin, and the single point has moments."]}}, "HfO₂": {"cell": "2.39 nm², 210 atoms before the gas, 1×1 k-points and 540 eV", "whole_molecule": {"held_by": "2 bonds between its Hf and the face's O, 1 bond between its O and the face's Hf and 3 hydrogen bonds between its O and the face's H", "shortest_distances_Å": {"its Hf to the face's O": 2.16, "its O to the face's Hf": 2.27, "its O to the face's H": 1.61}, "its_most_stretched_bond": "Hf–O, by 17%", "bader_charge_of_the_bound_molecule_e": 0.02, "binding_energy_eV": {"rev-vdW-DF2": -1.85, "optB88-vdW": -2.44, "HSE06-D3(BJ)": -2.52, "ωB97M-V": -2.71}, "vibrations": "calculated", "desorption": {"log10_prefactor_per_second_at_250_C": 25.4, "log10_rate_constant_per_second": {"r²SCAN+rVV10": [-3.1, 2.4, 6.1], "rev-vdW-DF2": [4.8, 8.7, 11.4], "optB88-vdW": [-2.4, 3.0, 6.5], "HSE06-D3(BJ)": [-3.2, 2.3, 6.0], "ωB97M-V": [-5.5, 0.4, 4.4], "spread": [10.3, 8.3, 7.0]}}}, "fastest_reaction_by_r²SCAN+rVV10_at_250_C": {"equation": "O–H* + Hf(OtBu)₄ → O–Hf(OtBu)₃* + tBuOH", "sort": "exchange of its OtBu with the face's O–H", "lengths_at_its_top_Å": {"O–H, parting": 1.21, "H–O, forming": 1.22, "Hf–O, forming": 2.18}, "barrier_eV": {"r²SCAN+rVV10": 0.43, "rev-vdW-DF2": 0.34, "optB88-vdW": 0.39, "HSE06-D3(BJ)": 0.38, "ωB97M-V": 0.58, "spread": "0.24 eV (56%)"}, "top_eV": {"r²SCAN+rVV10": -2.08, "rev-vdW-DF2": -1.5, "optB88-vdW": -2.05, "HSE06-D3(BJ)": -2.13, "ωB97M-V": -2.12, "spread": "0.63 eV (30%)"}, "reaction_energy_with_the_by_product_in_the_gas_eV": {"r²SCAN+rVV10": -1.41, "rev-vdW-DF2": -1.07, "optB88-vdW": -1.36, "HSE06-D3(BJ)": -1.52, "ωB97M-V": -1.38, "spread": "0.45 eV (32%)"}, "desorption_barrier_of_the_by_product_eV": {"r²SCAN+rVV10": 0.82, "rev-vdW-DF2": 0.6, "optB88-vdW": 0.87, "HSE06-D3(BJ)": 0.81, "ωB97M-V": 0.93, "spread": "0.33 eV (40%)"}, "vibrations": "calculated", "log10_prefactor_per_second_at_250_C": 13.3, "notes_on_the_results": {"doubts": ["A neighbouring proton served, and at the path's end its group hasn't got the reacting group's own in return."]}}, "other_reactions": [{"equation": "Hf(OtBu)₄ → Hf(OtBu)₃* + OtBu*", "doubts": ["Its top is the highest structure on the lowest way through all that DFT's search calculated, and may be no true saddle.", "Some of these results are doubtful; see the notes after them."], "r²SCAN+rVV10": {"top_eV": -1.57, "reaction_energy_eV": -1.97}, "notes_on_the_results": {"doubts": ["At 250 °C its product mostly falls back.", "Its reaction energy is that of a lower form of the product, to which no way was calculated."]}}]}}, "comparison": {"about": "These are calculated steps on ideal slabs, and no forecast of whether or where a film grows, even where the methods agree. A rule that we built on such steps called 22 of 50 published cases of selective deposition rightly (44%), where always saying “no selectivity” gets 25. What follows comes from the same states as the rates above. The precursor's uptake is how often an empty site gains it for at least a second. Where the bound molecule stays that long, every collision is assumed to count, less any that a calculated saddle before that state turns back. Otherwise it's the collisions times the chance of its likeliest reaction that leaves its central atom there. It has a range where a product can fall back or carry that atom off, or where the whole molecule, if it ignored its neighbours, would fill most sites but leaves within a second, as the further step that uses that state up takes a second or no time. Where r²SCAN+rVV10 has a by-product leave within that second, its calculated exit is the further step, and gives no range.", "log10_of_the_precursor's_uptake_on_TaN(100)_over_that_on_HfO₂": {"r²SCAN+rVV10": [0.0, 0.0, 0.0], "rev-vdW-DF2": [0.0, 0.0, 0.3], "optB88-vdW": [0.0, 0.0, 0.0], "spread": [0.0, 0.0, 0.3]}, "at_250_C": "By r²SCAN+rVV10, on TaN(100) the precursor binds by 4.1 eV and stays, and is assumed to be taken up at every collision, which is an upper limit, as any barrier on its way in is left out. On HfO₂ the precursor is taken up by reacting (O–H* + Hf(OtBu)₄ → O–Hf(OtBu)₃* + tBuOH), at about 10^4 s⁻¹. Its calculated uptake is within tenfold on the two by all 3 methods. It's over 1 s⁻¹ on both by all 3 methods."}, "run_times": {"about": "Measured hours of all the calculations that this pair draws on, most of which other records share. A card is a GPU.", "programs": ["dft", "dft", "PET-MAD-S 1.6.0", "dft-python", "simple-dftd3 1.7"], "r²SCAN+rVV10": {"core_hours": 5952.8}, "rev-vdW-DF2": {"core_hours": 121.23}, "optB88-vdW": {"core_hours": 173.13}, "HSE06-D3(BJ)": {"core_hours": 0.1, "card_hours": 0.17}, "ωB97M-V": {"core_hours": 0.22, "card_hours": 0.57}, "searches, and other runs": {"core_hours": 967.36, "card_hours": 0.14}}}